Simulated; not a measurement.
{"formula": "Cu2Sb", "space_group": "P4/nmm", "property": "relaxed structure and ground state", "method": {"name": "PBE0", "program": "dft", "in_general": "The crystal is relaxed with density functional theory in a plane-wave PAW code, using PBE0, a hybrid functional with a quarter of exact exchange, with spin. DFT starts from a learned potential's guess (PET-MAD or PET-OMat) where that lies near the starting structure, and from the starting structure too where the guess goes far. A few collinear magnetic orders are tried wherever a moment survives, and the relaxation keeps the starting symmetry unless such an order lowers it. All this is at 0 K, for perfectly ordered crystals, without zero-point energy, spin–orbit coupling, a Hubbard U or long-range dispersion forces. Here r²SCAN relaxes each crystal first and searches its magnetic orders. PBE0 then relaxes it again on a coarser k-mesh, and its energy is corrected to the usual mesh by the change that r²SCAN shows between the two. In HSE06, where we tested it, that leaves an error of about 2 meV per atom in an insulator, and up to 20 in a metal. Where both functionals give a crystal no moments and a gap of over 0.15 eV, and r²SCAN shows that the coarser mesh displaces its structure, that is corrected in the same way."}, "notes": ["PBE0 began from r²SCAN's result, and ran on a coarser k-mesh. Its energy is corrected to the usual mesh by the change that r²SCAN shows between the two, which in a metal leaves it uncertain by 5 to 20 meV per atom."], "values": {"volume_Å3_per_atom": 16.4, "density_g_per_cm3": 8.4, "formation_energy_eV_per_atom": -0.05, "band_gap_eV": 0.0, "magnetic_order": "none"}, "structure": {"origin_choice": 2, "cell": {"a": 3.997, "c": 6.161}, "sites": [["Cu", "2a", 0.75, 0.25, 0], ["Cu", "2c", 0.25, 0.25, 0.2744], ["Sb", "2c", 0.25, 0.25, 0.7053]], "relaxed_in": "PBE0", "starting_structure": "a measured one from the Crystallography Open Database", "before_relaxation": {"space_group": "P4/nmm", "origin_choice": 2, "cell": {"a": 4.001, "c": 6.104}, "sites": [["Cu", "2a", 0.75, 0.25, 0], ["Cu", "2c", 0.25, 0.25, 0.27], ["Sb", "2c", 0.25, 0.25, 0.7]]}}, "measured": ["Measured at an unlisted temperature: a = 4.001 Å and c = 6.104 Å (Zeitschrift für Kristallographie 171, 23, 1985; COD 9008317). The relaxed volume is 0.7% larger. In the measured cell, the relaxed fractional coordinates put every atom within 0.04 Å of its measured place."], "notes_on_the_results": {"notes": ["Relaxed Cu₂Sb: space group P4/nmm, 6 atoms in the primitive cell, 16.40 Å³ per atom, 8.40 g/cm³", "Neighbours: Cu1 has 8 Cu (4 at 2.62 and 4 at 2.83 Å) and 4 Sb at 2.70 Å [cuboctahedron]. Cu2 has 4 Cu at 2.62 Å and 5 Sb (1 at 2.65 and 4 at 2.83 Å). Sb has 9 Cu (1 at 2.65, 4 at 2.70 and 4 at 2.83 Å). The shortest Sb–Sb distance is 3.79 Å.", "Formation energy: −0.050 eV per atom, from fcc Cu (space group Fm-3m) and rhombohedral Sb (space group R-3m).", "Magnetism: no moments. No lower state with moments came from a search in r²SCAN.", "r²SCAN had relaxed the crystal to 16.14 Å³ per atom.", "Band gap (PBE0): none, so it is a metal."]}, "run_times": {"this_calculation": ["r²SCAN single point, 7 runs (6 atoms): from 5 s (384 k-points, light settings) to 15 s (384 k-points, spin-polarised, light settings) on 4 vCPUs (AMD EPYC), summing to 66 s.", "r²SCAN relaxation (6 atoms, 384 k-points, 4 steps): 16 s on 4 vCPUs (AMD EPYC).", "PBE0 relaxation (6 atoms, 128 k-points, 6 steps): 2.0 min on 16 vCPUs (AMD EPYC).", "Together these used 37 vCPU-minutes."]}}